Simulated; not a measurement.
{"formula": "Fe3Al", "space_group": "Fm-3m", "property": "surface energy and work function", "of": {"face": "(1 1 1)", "terminations": ["half a plane of Fe, with Fe at 0.83 Å and Fe at 1.67 Å beneath it as cut", "half a plane of Fe, with Al at 0.84 Å beneath it as cut"]}, "method": {"name": "r²SCAN on a slab", "program": "dft", "known_error": "In our r²SCAN tests on four faces of Fe and Ni, work functions were 0.25 to 1.0 eV too low, and Fe's mean surface energy matched measurement; other magnets' are untested."}, "notes": ["The slab was started in the crystal's magnetic order, and no other was tried at the face.", "The surface stress is rough: in our test on one face of a metal, it went from 0.8 to 1.9 N/m with the mesh and the thickness.", "The moments are sizes, for each element's outermost atoms, however deep those lie. Each is within a sphere whose radius is about 0.4 of its atom's shortest bond, so a change in that bond at the face changes the value by that alone.", "The cut leaves half of one plane on each side, and a face that ends in a whole plane can have very different values.", "The cut breaks 41.4 Fe–Al (2.50 to 2.89 Å) and 41.4 Fe–Fe (2.50 to 2.89 Å) bonds per nm², for the two new faces together.", "The slab's two sides differ, so its energy and stress are their means, and any pair of numbers is in the order of the terminations.", "The slab is bare and stoichiometric. A learned potential (PET-OMat) chose its cut and starting positions, from which r²SCAN relaxed it, with its middle held. A reconstruction may have been missed, and no other thickness was tried.", "The remaining notes are on the crystal's structure and ground state.", "A real form can lie above another if it is made at high pressure or temperature. DFT can also misrank two forms, as r²SCAN puts rutile above anatase, and hcp Co above bcc.", "r²SCAN puts the magnetic metals Cr, Fe and Co too low in energy beside many of their compounds, so one that has been made can seem unstable, most of all where that element is among its competing phases.", "r²SCAN can give a metal moments that are too large, or that the real one lacks, and can choose the wrong order."], "caution": "The crystal's structure or ground state is in some doubt; see the notes after the results.", "structure": {"cell": {"a": 5.785}, "sites": [["Fe", "4a", 0, 0, 0], ["Fe", "8c", 0.25, 0.25, 0.25], ["Al", "4b", 0.5, 0.5, 0.5]], "relaxed_in": "r²SCAN", "starting_structure": "a calculated one from the Materials Project", "slab": {"atoms": 32, "thickness_A": 13.4, "surface_cell": {"a": 4.09, "b": 7.08, "gamma": 90.0}}}, "values": {"mean_surface_energy_J_per_m2": 2.39, "work_function_eV": [3.92, 4.18], "mean_tensile_surface_stress_averaged_over_directions_N_per_m": 1.6, "outer_atoms_move_out_from_slab_middle_A": [{"Fe": -0.14}, {"Fe": -0.29}], "moment_within_spheres_of_topmost_atoms_μB": [{"Fe": 3.16}, {"Fe": 2.88}], "their_moment_within_spheres_in_the_crystal_μB": [{"Fe": 2.64}, {"Fe": 2.64}]}, "ground_state": {"method": "r²SCAN", "program": "dft", "energy_above_hull_meV_per_atom": 41, "magnetic_order": "ferromagnetic"}, "notes_on_the_results": {"notes": ["Another cut of this face gives 2.48 J/m², as the mean of its two sides.", "Another cut of this face gives 2.43 J/m².", "The remaining notes are on the crystal's structure and ground state.", "Another structure of this formula, one from the Materials Project in space group Pm-3m, lies 34 meV per atom below the crystal."]}, "run_times": {"this_property": ["The learned potential PET-OMat, screening and relaxations of candidate slabs, 3 runs (at most 96 atoms): from 21 s (1 face) to 68 s (7 faces) on 16 vCPUs, summing to 2.1 min.", "r²SCAN relaxation in a fixed cell, 5 runs (spin-polarised, cell with vacuum): from 61 s (16 atoms, 81 k-points, 4 steps) to 17 min (32 atoms, 54 k-points, 8 steps) on 16 vCPUs, summing to 29 min.", "r²SCAN single point, 6 runs (spin-polarised): from 87 s (20 atoms, 140 k-points, cell with vacuum) to 6.5 min (32 atoms, 112 k-points, cell with vacuum) on 16 vCPUs, summing to 16 min.", "r²SCAN single point, 3 runs (4 atoms, spin-polarised): from 70 s (3,920 k-points) to 2.4 min (4,480 k-points) on 4 vCPUs (AMD EPYC), summing to 5.2 min.", "Together these used 13 vCPU-hours.", "These runs were for 5 cuts of its faces together."]}}